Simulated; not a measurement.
{"material": "amorphous Al₅₀Ti₃₂Ta₁₈ oxide", "family": "amorphous high-κ oxides", "design": {"base": "Al", "second": "Ta", "second_percent": 18, "third": "Ti", "third_percent": 32, "fourth": null, "fourth_percent": 0, "nitrogen": 0}, "nominal_atomic_percent": {"Al": 17.61, "O": 64.79, "Ta": 6.34, "Ti": 11.27}, "method": "The learned potential PET-MAD-S 1.6 cooled 6 melts of about 100 atoms (starting temperature 3100 to 3500 K) at 69 to 76 K/ps, with its pressure corrected to DFT's, to 45% of their starting temperature, and then to 300 K in a few ps. r²SCAN+rVV10 then relaxed each glass's atoms and volume at 0 K. Springs kept the hot anions from pairing. So fast a quench leaves more disorder than a real glass has, and the composition may really crystallise or unmix. VASP then calculated the cells in r²SCAN+rVV10 at one k-point, without spin. A cell counts as relaxed if no force is over 0.15 eV/Å. A learned potential proposes how the ions follow a strain or a field, and directions in which it slides are pinned. That can leave one cell's modulus a fifth too high. The moduli are Voigt's averages, an upper bound. Neighbours are counted within 1.32 times the cation's usual distance to its three nearest anions, and their means are over the cations. The mean bond length averages each kind of bond's median. The formation energy is from the elements' crystals and molecules, whose runs had their own cutoff and k-meshes, with no correction. The electrons' responses are plain r²SCAN's. The spectrum is of independent electrons on a finer mesh, with the empty bands raised by HSE06's shift. Tauc's line is fitted where α is 30,000 to 200,000 per cm, and no gap is given where it ends well below the cells' lowest transitions. The index is at 633 nm, from ε∞ in a finite field, with that spectrum's dispersion.", "check_against_measurements": {"summary": "Against measurements on dense films and bulk glasses of oxides and oxynitrides, this method's mean error, and its root-mean-square error in a change, were: density 1% low and 5% (45 cases); Young's modulus 18% low and 21% (29 cases); index 1% high and 3% (34 cases); dielectric constant κ 3% low and 37% (76 cases); Tauc gap 13% low and 23% (31 cases, and 1 with no value). Over amorphous materials of all sorts, they were 1% high and 2% for 50 bond lengths, and 1% high and 13% for 53 coordination numbers. No formation energy or thermal conductivity was compared.", "properties": {"density": {"bar": "met", "least_change_taken_as_resolved": "12%"}, "Young's modulus": {"bar": "missed, with an error in a change of 21% (23% among films), against a bar of 11% and 64% for predicting no change", "least_change_taken_as_resolved": "26%"}, "refractive index": {"bar": "missed, with an error in a change of 4.1% among films, against a bar of 3.5% and 19% for predicting no change", "least_change_taken_as_resolved": "7%"}, "dielectric constant κ": {"bar": "missed, with an error in a change of 37% (45% among films), against a bar of 15% and 90% for predicting no change", "least_change_taken_as_resolved": "57%"}, "Tauc gap": {"bar": "missed, with an error in a change of 23%, against a bar of 9% and 39% for predicting no change", "least_change_taken_as_resolved": "26%"}, "mean bond length": {"bar": "missed, with an error in a change of 2.7% among films, against a bar of 2% and 22% for predicting no change", "least_change_taken_as_resolved": "4%"}, "mean coordination number": {"bar": "missed, with an error in a change of 13% (15% among films), against a bar of 10% and 69% for predicting no change", "least_change_taken_as_resolved": "17%"}}}, "density_g_per_cm3": {"mean": 4.59, "standard_error": 0.081, "cells": 6}, "youngs_modulus_gpa": {"mean": 130.972, "standard_error": 5.922, "cells": 6}, "refractive_index": {"mean": 2.004, "standard_error": 0.023, "cells": 4}, "static_dielectric_constant": {"mean": 14.965, "standard_error": 1.11, "cells": 4}, "tauc_gap_ev": {"mean": 4.311, "standard_error": 0.085, "cells": 4}, "mean_coordination": {"mean": 5.156, "standard_error": 0.034, "cells": 6}, "mean_bond_length_angstrom": {"mean": 1.89, "standard_error": 0.002, "cells": 6}, "formation_energy_ev_per_atom": {"mean": -3.196, "standard_error": 0.004, "cells": 6}, "reuss_lower_bound_on_youngs_modulus_gpa": 121.328, "neighbours": {"Al": {"O": {"number": 4.698, "median_distance_angstrom": 1.817}}, "O": {"Al": {"number": 1.277, "median_distance_angstrom": 1.817}, "Ta": {"number": 0.579, "median_distance_angstrom": 1.983}, "Ti": {"number": 0.946, "median_distance_angstrom": 1.931}}, "Ta": {"O": {"number": 5.947, "median_distance_angstrom": 1.983}}, "Ti": {"O": {"number": 5.426, "median_distance_angstrom": 1.931}}}, "spectrum": {"note": "Near and below the gap it includes the defect states that so fast a quench leaves.", "photon_energy_ev": [3.3, 3.8, 4.3, 4.8, 5.3, 5.8, 6.3, 6.8, 7.3], "epsilon_2": [0.0, 0.006, 0.043, 0.477, 1.68, 2.796, 3.473, 3.632, 3.89]}, "notes_on_the_results": {"remarks": ["HSE06's highest filled and lowest empty levels at Γ, which may be a defect's, lie 3.70, 4.10, 4.41, 4.51 eV apart in the cells. It puts the six levels on each side of the gap 1.25 eV further apart, on average, than r²SCAN does.", "Tauc's line is fitted to the cells' mean r²SCAN spectrum of independent electrons, raised by that much, where α is 30,000 to 200,000 cm⁻¹. α first reaches 10,000 cm⁻¹ at 4.45 eV and 100,000 cm⁻¹ at 5.05 eV.", "The cells' own indices are 2.036, 2.044, 1.945, 1.991, and those cells' mean density is 4.546 g/cm³."]}, "run_times": ["melt and quench on the learned potential PET-MAD-S 1.6 (with VASP's single points, to correct its pressure), 6 runs (99 to 102 atoms): 6,224 to 8,237 s each on 4 vCPUs (AMD EPYC).", "r²SCAN+rVV10 relaxation in VASP, 6 runs (99 to 102 atoms): 401 to 1,193 s each on 16 vCPUs (AMD EPYC, Intel Xeon).", "r²SCAN response to a field in VASP, 4 runs (99 to 102 atoms): 717 to 2,017 s each on 16 vCPUs (AMD EPYC, Intel Xeon).", "r²SCAN+rVV10 force constants in VASP, 4 runs (99 to 102 atoms): 424 to 1,186 s each on 16 vCPUs (AMD EPYC, Intel Xeon).", "r²SCAN+rVV10 elastic constants in VASP, 6 runs (99 to 102 atoms): 927 to 1,383 s each on 16 vCPUs (AMD EPYC, Intel Xeon).", "HSE06 levels in VASP, 4 runs (99 to 102 atoms): 149 to 311 s each on 16 vCPUs (AMD EPYC, Intel Xeon).", "r²SCAN optical spectrum in VASP, 4 runs (99 to 102 atoms): 432 to 705 s each on 16 vCPUs (AMD EPYC, Intel Xeon)."]}